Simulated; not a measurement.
{"formula": "Sr2Te3O8", "space_group": "C2/c", "property": "spin–orbit splittings at the band edges", "method": {"name": "r²SCAN with spin–orbit coupling", "program": "dft", "known_error": "In our tests on 11 semiconductors with no atom heavier than tellurium, r²SCAN's split-off energies were typically 5% under the measured ones (in Carrier and Wei, arXiv:cond-mat/0403409), while its gaps are usually too narrow, and its spin splittings have had only one test against measurement (Sakano et al., arXiv:1205.3005)."}, "notes": ["The bands, and so the gap, were made self-consistent with spin–orbit coupling, with no atom moved.", "The crystal has an inversion, which with time reversal keeps every level twofold, so no band's spins are split.", "Coordinates of k are in the reciprocal axes of the conventional cell.", "The remaining notes are on the crystal's structure and ground state.", "The gap in r²SCAN is typically 20 to 30% too narrow, by our tests."], "structure": {"cell": {"a": 14.113, "b": 6.149, "c": 13.058, "beta": 95.86}, "sites": [["Sr", "8f", 0.224, 0.1751, 0.3521], ["Te", "4e", 0, 0.8913, 0.25], ["Te", "8f", 0.1394, 0.1481, 0.0737], ["O", "8f", 0.0568, 0.076, 0.3501], ["O", "8f", 0.1241, 0.0874, 0.6687], ["O", "8f", 0.1951, 0.3312, 0.1753], ["O", "8f", 0.2454, 0.0065, 0.0302]], "relaxed_in": "r²SCAN", "starting_structure": "a guess, made by putting other elements into another crystal's structure, and relaxing or resizing it with learned potentials"}, "values": {"r²SCAN_gap_without_the_coupling_eV": 4.18, "r²SCAN_gap_with_the_coupling_eV": 4.16, "valence_top_at": "near k = (0.5, 0.39, −0.5)", "conduction_bottom_at": "zone-boundary point k = (0.5, 0.5, −0.5)", "valence_spin_splitting_meV": 0, "valence_spin_splitting_coefficient_α_eV_Å": 0, "conduction_spin_splitting_meV": 0, "conduction_spin_splitting_coefficient_α_eV_Å": 0}, "ground_state": {"method": "r²SCAN", "program": "dft", "energy_above_hull_meV_per_atom": 40, "magnetic_order": "none"}, "notes_on_the_results": {"notes": ["Without the coupling, neither edge is a threefold level that lies clear of the other bands, so no split-off energy is given."]}, "run_times": {"this_property": ["r²SCAN+SOC single point with band energies (26 atoms, 24 k-points, with a search for the band edges over many further k-points): 29 s on 16 vCPUs (AMD EPYC)."]}}